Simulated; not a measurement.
{"formula": "HgGa2Se2", "space_group": "R-3m", "property": "lattice thermal conductivity", "of": {"temperature_K": 600}, "method": {"name": "the phonons' Boltzmann equation by relaxation times, with three-phonon and isotope scattering, and wave-like tunnelling between branches, on forces from r²SCAN+rVV10", "program": "The DFT code and phono3py 4.13, with our own scripts for the force constants", "known_error": "In our tests near 300 K, some in PBEsol, crystals that were too anharmonic for this method or had imaginary modes came out at 0.3 to 4 times the measured value."}, "notes": ["The crystal is taken as perfectly ordered, and any mixing of its elements on one kind of site, as in a solid solution, would usually lower the conductivity, and greatly if their masses differ widely.", "Wavevectors q are in the reciprocal axes of the conventional cell.", "The values leave out spin–orbit coupling.", "The remaining notes are on the crystal's structure and ground state.", "The gap in r²SCAN+rVV10 is typically 20 to 30% too narrow, by our tests."], "caution": "Some of these results are doubtful; see the notes after them.", "structure": {"cell": {"a": 3.74, "c": 32.624}, "sites": [["Hg", "3a", 0, 0, 0], ["Ga", "6c", 0, 0, 0.4628], ["Se", "6c", 0, 0, 0.2396]], "relaxed_in": "r²SCAN+rVV10", "starting_structure": "a calculated one from the Alexandria database"}, "values": {"conductivity_W_per_m_K": null}, "ground_state": {"method": "r²SCAN+rVV10", "program": "dft", "energy_above_hull_meV_per_atom": 49, "magnetic_order": "none"}, "notes_on_the_results": {"notes": ["The conductivity isn't settled, since the fitted force constants give imaginary phonons, among them one of 14i cm⁻¹ at q = (0, 1/2, 1) (in the Brillouin zone of R-3m), moving the atoms mostly perpendicular to c, with 97% of its kinetic energy on Hg, so the crystal may be unstable at 0 K in this method, though the error from the fit or the k-points can be as large in a soft mode.", "With the imaginary modes simply left out, phono3py gives 0.94 W/(m K) at 600 K, as a mean over directions, with principal values from 0.10 to 1.4. That is by relaxation times and tunnelling, and without four-phonon scattering. It may be far off, and counts as no value. In our test in DFT, five real crystals with modes of up to 110i cm⁻¹ came out at 0.3 to 1.9 times their measured conductivities.", "A separate calculation of its harmonic spectrum, by frozen waves, found no imaginary mode at its own wavevectors.", "The remaining notes are on the crystal's structure and ground state.", "The crystal's relaxation began in space group C2/m with 5 atoms in the primitive cell, and ended within 0.03 Å of the higher symmetry of space group R-3m."]}, "run_times": {"this_property": ["Drawing of randomly displaced supercells: 1 s on 4 vCPUs (AMD EPYC).", "r²SCAN+rVV10 single point, 80 runs: from 8 s (30 atoms, 10 k-points) to 19 s (30 atoms, 18 k-points) on 16 vCPUs, summing to 16 min.", "r²SCAN+rVV10 single point, 38 runs: from 13 s to 32 s (both of those: 20 atoms, 18 k-points) on 4 vCPUs (AMD EPYC), summing to 14 min.", "r²SCAN DFPT permittivity and Born charges with their ground state (5 atoms, 189 k-points, 12×12×12 k-mesh for the density and further k-points of its own for the field's response): 64 s on 16 vCPUs (AMD EPYC).", "phono3py, harmonic phonons, after a fit of force constants to given forces (5 atoms, 2,601 q-points): 17 s on 16 vCPUs (AMD EPYC).", "phono3py, phonon Boltzmann transport by relaxation times with three-phonon scattering, after a fit of force constants to given forces (5 atoms, 2,601 q-points): 3.5 min on 16 vCPUs (AMD EPYC).", "Together these used 6.5 vCPU-hours."]}}